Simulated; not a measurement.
{"formula": "BP", "space_group": "F-43m", "property": "an insulator's quasiparticle gap, as photoemission measures it", "method": {"name": "a repeat of G₀W₀, starting from the crystal as relaxed in r²SCAN", "program": "VASP 6.6.1", "settings": {"start": "r²SCAN"}, "as_run": ["G₀W₀ was repeated only on a coarser k-mesh and with the smaller bases, with no estimate of the repeat's own error. The corrections for finer meshes and for the largest basis are our DFT code's in both results, and are unchecked."], "by_quantity": ["band gap, least direct gap: G₀W₀ from r²SCAN"], "the_first_calculation_in_general": "One step of many-body perturbation theory corrects a starting functional's band edges for screened exchange and correlation. Excitons, phonons and spin–orbit coupling, which usually lower absorption edges, are left out. Started from r²SCAN it averaged 0.1 eV above 24 simple solids' measured gaps, and started from HSE06 0.3, scattering by 0.2. From r²SCAN, shallow filled d levels left gaps too narrow, by 1.4 eV in CuCl and 0.5 in ZnO, probably partly because our basis is incomplete. Our DFT code calculates the quasiparticle levels. Our own scripts extrapolate them in plane waves and k-points, interpolate the corrections onto the crystal's denser bands, and for heavy atoms may estimate spin–orbit coupling from its effect in r²SCAN."}, "caution": "Some of these results are doubtful; see the notes after them.", "structure": {"cell": {"a": 4.537}, "sites": [["B", "4a", 0, 0, 0], ["P", "4c", 0.25, 0.25, 0.25]], "relaxed_in": "r²SCAN", "starting_structure": "a measured one from the Crystallography Open Database"}, "values": {"band_gap_by_G₀W₀_from_r²SCAN_in_eV": 2.19, "least_direct_gap_by_G₀W₀_from_r²SCAN_in_eV": 4.54, "excess_of_the_least_direct_gap_over_the_band_gap_by_G₀W₀_from_r²SCAN_in_eV": 2.34}, "notes_on_the_results": {"notes": ["VASP repeated G₀W₀ from r²SCAN on the ground state's structure, with its own PAW files, on 216 k-points. A band edge lies off that mesh, so the two codes are taken to differ there as they do on it. VASP also repeated the runs that extrapolate the basis, up to a cutoff of 400 eV in the screening, on a coarse mesh. The corrections for finer meshes and higher cutoffs are our DFT code's.", "Band gap by G₀W₀: 2.19 eV with VASP's runs in place of those of our DFT code, against 2.15 from our DFT code alone. The least direct gap is 4.54 eV, against 4.52.", "G₀W₀ was repeated only on a coarser k-mesh and with the smaller bases, with no estimate of the repeat's own error. The corrections for finer meshes and for the largest basis are our DFT code's in both results, and are unchecked."]}, "run_times": {"this_calculation": ["VASP, G₀W₀@r²SCAN quasiparticle energies with their ground state, 4 runs (2 atoms): from 25 s (16 k-points, 432 bands, 400 eV screening cutoff) to 60 s (6×6×6 k-mesh, 64 bands, 100 eV screening cutoff) on 16 vCPUs, summing to 2.4 min."]}}